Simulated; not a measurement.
{"formula": "Ni5SnAs", "space_group": "P4/mmm", "property": "plasma frequency and Fermi velocity", "method": {"name": "r²SCAN", "program": "The DFT code and BoltzTraP2 26.3.1", "known_error": "In our tests on 28 metals, its plasma frequencies missed the measured ones by 13% in the median and were mostly too high, most of all in the magnets Fe and FeSn, at 1.7 and 2.6 times the measured."}, "notes": ["BoltzTraP2 interpolated the bands from 220 irreducible k-points. The sums over the Fermi surface are at 300 K, without spin–orbit coupling. The plasma frequency is Drude's, unscreened. All electrons are taken to have one mean free path λ, which isn't calculated. Correlations that make electrons heavier are left out."], "structure": {"cell": {"a": 3.742, "c": 6.395}, "sites": [["Ni", "1a", 0, 0, 0], ["Ni", "4i", 0, 0.5, 0.2845], ["Sn", "1c", 0.5, 0.5, 0], ["As", "1b", 0, 0, 0.5]], "relaxed_in": "r²SCAN", "starting_structure": "a calculated one from the Open Quantum Materials Database"}, "values": {"plasma_frequency_eV": 3.78, "rms_fermi_velocity_1e5_m_per_s": 3.01, "resistivity_times_mean_free_path_1e-16_ohm_m2": 12.1, "lowest_plasma_frequency_eV": 3.68, "highest_plasma_frequency_eV": 3.97, "resistivity_times_mean_free_path_along_best_axis_1e-16_ohm_m2": 12.0, "resistivity_times_mean_free_path_along_worst_axis_1e-16_ohm_m2": 12.5}, "ground_state": {"method": "r²SCAN", "program": "dft", "energy_above_hull_meV_per_atom": 0, "magnetic_order": "none"}, "notes_on_the_results": {"notes": ["The plasma frequency is 3.68 eV in the ab plane and 3.97 along c, with a root mean square of 3.78. On their own k-mesh, these sums have 0.77 states per eV and atom at the Fermi level.", "The resistivity times λ is 12.0 × 10⁻¹⁶ Ω m² in the ab plane and 12.5 along c, with a harmonic mean of 12.1."]}, "run_times": {"this_property": ["r²SCAN single point with band energies, 3 runs (7 atoms, 486 k-points): from 13 s (bands at 220 k-points) to 31 s (bands at 320 k-points) on 4 vCPUs (AMD EPYC), summing to 59 s.", "BoltzTraP2, band interpolation and Boltzmann transport, 2 runs (7 atoms, 5 bands): 6 s (220 irreducible k-points) and 7 s (90 irreducible k-points) on 4 vCPUs (AMD EPYC).", "Together these used 4.8 vCPU-minutes."]}}